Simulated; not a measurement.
{"formula": "CaC2", "space_group": "C2/m", "property": "Seebeck coefficient against doping and temperature", "of": {"carriers": "holes"}, "method": {"name": "Boltzmann equation at a constant relaxation time, on r²SCAN's bands with spin–orbit coupling", "program": "The DFT code and BoltzTraP2 26.3.1", "known_error": "In our only tests with gaps over 1 eV in r²SCAN, on three oxides and TiCoSb, whose gaps reach 2.2 eV, it fell short of all 14 measured coefficients, typically by a third."}, "notes": ["BoltzTraP2 interpolated the bands from 506 k-points that symmetry leaves distinct, and misses further points near the edges by about 1 meV.", "Each mass is that of one parabolic band with as many holes and the same conductivity or Seebeck coefficient.", "The values without an axis are for grains of all orientations side by side. In so low a symmetry the axes are the conductivity's principal ones, which are found anew at each doping and temperature.", "While one sign of carrier conducts, the coefficient depends on how the relaxation time changes with energy, and not on its length. The second set of values has scattering in proportion to the density of states, which in doped crystals missed measurements by more, nearly always falling short, and sometimes had the wrong sign.", "Doping only moves the Fermi level in the static crystal's bands, which is crude at 10²¹ per cm³. Phonon drag and polarons are left out, and whether the crystal can be so doped or so heated isn't calculated.", "The remaining notes are on the crystal's structure and ground state.", "The gap in r²SCAN is typically 20 to 30% too narrow, by our tests."], "caution": "Some of these results are doubtful; see the notes after them.", "structure": {"cell": {"a": 7.172, "b": 3.824, "c": 7.393, "beta": 107.03}, "sites": [["Ca", "4i", 0.2033, 0, 0.2465], ["C", "4i", 0.0792, 0, 0.5641], ["C", "4i", 0.4516, 0, 0.058]], "relaxed_in": "r²SCAN", "starting_structure": "a calculated one from the Materials Project"}, "values": {"net_doping_per_cm3": [1e+18, 1e+19, 1e+20, 1e+21], "seebeck_coefficient_microvolt_per_K": {"300 K": [743, 545, 348, 163], "600 K": [819, 620, 422, 227], "900 K": [855, 656, 458, 260]}, "seebeck_coefficient_with_scattering_by_density_of_states_microvolt_per_K": {"300 K": [685, 487, 292, 129], "600 K": [782, 584, 387, 196], "900 K": [824, 626, 428, 232]}, "seebeck_coefficient_by_axis_microvolt_per_K": {"best conducting": {"300 K": [739, 541, 345, 163], "600 K": [816, 618, 420, 223], "900 K": [848, 649, 451, 252]}, "second": {"300 K": [731, 533, 336, 148], "600 K": [809, 610, 413, 220], "900 K": [856, 658, 460, 264]}, "third": {"300 K": [782, 584, 386, 191], "600 K": [842, 644, 445, 247], "900 K": [869, 671, 472, 273]}}, "conductivity_over_relaxation_time_1e18_per_ohm_m_s": {"300 K": [0.0073, 0.073, 0.72, 6.6], "600 K": [0.006, 0.06, 0.59, 5.7], "900 K": [0.005, 0.05, 0.5, 4.8]}, "conductivity_over_relaxation_time_by_axis_1e18_per_ohm_m_s": {"best conducting": {"300 K": [0.011, 0.11, 1.1, 10], "600 K": [0.009, 0.09, 0.89, 8.6], "900 K": [0.0074, 0.074, 0.74, 7.1]}, "second": {"300 K": [0.0075, 0.075, 0.74, 6.3], "600 K": [0.0055, 0.055, 0.55, 5.1], "900 K": [0.0046, 0.045, 0.45, 4.3]}, "third": {"300 K": [0.0032, 0.032, 0.33, 3.5], "600 K": [0.0034, 0.034, 0.34, 3.4], "900 K": [0.0031, 0.031, 0.31, 3.1]}}, "fermi_level_below_the_valence_band_top_eV": {"300 K": [-0.16, -0.1, -0.04, 0.03], "600 K": [-0.38, -0.26, -0.14, -0.01], "900 K": [-0.62, -0.44, -0.26, -0.07]}, "conductivity_mass_in_electron_masses": {"300 K": [3.9, 3.9, 3.9, 4.2], "600 K": [4.7, 4.7, 4.7, 4.9], "900 K": [5.6, 5.6, 5.6, 5.8]}, "seebeck_mass_in_electron_masses": {"300 K": [6.9, 6.9, 6.9, 6.9], "600 K": [6.2, 6.2, 6.2, 6.0], "900 K": [5.5, 5.5, 5.5, 5.3]}, "highest_power_factor_over_relaxation_time_1e10_W_per_m_K2_s": {"300 K": 18, "600 K": 29, "900 K": 33}, "doping_at_that_power_factor_per_cm3": {"300 K": 1e+21, "600 K": 1e+21, "900 K": 1e+21}, "seebeck_coefficient_at_that_power_factor_microvolt_per_K": {"300 K": 163, "600 K": 227, "900 K": 260}, "gap_of_these_bands_eV": 2.61}, "ground_state": {"method": "r²SCAN", "program": "dft", "energy_above_hull_meV_per_atom": 90, "magnetic_order": "none"}, "notes_on_the_results": {"notes": ["The bands have a gap of 2.61 eV, against a gap of 2.61 eV without spin–orbit coupling.", "Within 0.3 eV of their top, the valence bands have maxima at a point near k = (0.76, 0, −0.25) (2 valleys), at the zone-boundary point k = (1, 0, −0.5) (one valley, 0.17 eV lower) and at Γ (one valley, 0.23 eV lower). Here k is in the reciprocal axes of the conventional cell. Valleys with a barrier of under 15 meV between them count as one.", "The highest power factor is sought among the dopings of 10¹⁷ to 10²¹ per cm³ that give the coefficient the carriers' own sign, and leave the Fermi level within 0.5 eV of the gap. At 300, 600 and 900 K it is still rising at one of those limits."]}, "run_times": {"this_property": ["r²SCAN+SOC single point with band energies, 3 runs (6 atoms, 100 k-points): from 8 s (bands at 123 k-points) to 18 s (bands at 310 k-points) on 16 vCPUs (AMD EPYC), summing to 39 s.", "BoltzTraP2, band interpolation and Boltzmann transport (6 atoms, 6 bands, 506 irreducible k-points): 11 s on 4 vCPUs (Intel Xeon).", "BoltzTraP2, band interpolation and search for valleys (6 atoms, 6 bands, 506 irreducible k-points): 6 s on 4 vCPUs (Intel Xeon).", "Together these used 12 vCPU-minutes."]}}